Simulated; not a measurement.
{"formula": "La3NiAl3Ge2", "space_group": "P-62m", "property": "relaxed structure and formation energy", "method": {"name": "r²SCAN", "program": "dft", "known_error": "On magnetic metals in our tests, it missed measured formation enthalpies by 0.08 eV per atom and volumes by 2% on average. Its competing phases and elements may have used any of our builds. Put on one zero, their energies agreed within 0.13 meV per atom in nine of ten, but about one magnetic run in fifty ended in another state."}, "notes": ["A learned potential took the relaxation's first steps, and DFT finished it. No distortion of lower symmetry was looked for, except any that an order of spins or orbitals brings, so the crystal may be unstable against one.", "The hull is built from a list of measured and predicted phases of these elements, in the same method. Most of those were relaxed by a learned potential and then loosely by DFT, which in a few left the potential's cell as it was.", "In our tests the cohesive energies of 22 transition metals missed by 0.4 eV per atom on average, and a compound carries its elements' errors in proportion.", "The states at the Fermi level are averaged over about 0.1 eV.", "The formation energy is relative to double hcp La, ferromagnetic fcc Ni, fcc Al and diamond Ge.", "Our list of phases has no other structure of this formula, so none was compared."], "caution": "Some of these results are doubtful; see the notes after them.", "structure": {"cell": {"a": 7.288, "c": 4.363}, "sites": [["La", "3f", 0.4013, 0, 0], ["Ni", "1a", 0, 0, 0], ["Al", "3g", 0.7824, 0, 0.5], ["Ge", "2d", "1/3", "2/3", 0.5]], "relaxed_in": "r²SCAN", "before_relaxation": {"source": "a calculated one from the Alexandria database", "space_group": "P-62m", "cell": {"a": 7.289, "c": 4.374}, "sites": [["La", "3f", 0.4013, 0, 0], ["Ni", "1a", 0, 0, 0], ["Al", "3g", 0.7802, 0, 0.5], ["Ge", "2d", "1/3", "2/3", 0.5]]}}, "values": {"formation_energy_eV_per_atom": -0.708, "energy_above_hull_meV_per_atom": 87, "cohesive_energy_eV_per_atom": 4.59, "band_gap_eV": 0.0, "states_at_fermi_level_per_eV_per_atom": 0.45, "unenhanced_sommerfeld_coefficient_mJ_per_K2_per_mol_of_atoms": 1.05, "density_g_per_cm3": 5.81, "volume_Å3_per_atom": 22.3, "magnetic_order": "antiferromagnetic", "kind_of_order_is_decided_in_this_method": true, "net_moment_μB_per_formula_unit": 0.0, "dimensions_of_bonding": 3, "is_polar": false, "nearest_neighbours_Å": {"Ni–Al": 2.7, "La–Ni": 2.92, "Al–Ge": 2.94}, "neighbours": {"La": "1 Ni at 2.92 Å, 4 Ge at 3.11 Å, 6 Al (4 at 3.34 and 2 at 3.53 Å) and 4 La at 3.85 Å", "Ni": "6 Al at 2.70 Å and 3 La at 2.92 Å", "Al": "2 Ni at 2.70 Å, 2 Al at 2.75 Å, 2 Ge at 2.94 Å and 6 La (4 at 3.34 and 2 at 3.53 Å)", "Ge": "3 Al at 2.94 Å and 6 La at 3.11 Å"}, "lowest_mixture_of_other_formulas": [{"formula": "LaNi2Al5", "space_group": "Immm", "share_of_atoms": 0.444, "formation_energy_eV_per_atom": -0.636, "structure_is_from": "the Materials Project"}, {"formula": "La4Ge3", "space_group": "I-43d", "share_of_atoms": 0.389, "formation_energy_eV_per_atom": -0.974, "structure_is_by_analogy": true}, {"formula": "LaAlGe", "space_group": "I4_1md", "share_of_atoms": 0.167, "formation_energy_eV_per_atom": -0.803, "structure_is_from": "the Materials Project"}], "energy_above_that_mixture_meV_per_atom": 87}, "notes_on_the_results": {"notes": ["The relaxed crystal is itself among the listed phases, one built by analogy with a form of Y₃NiAl₃Ge₂.", "DFT often gives a metal weak moments that the real one lacks, so this one's may not be real."]}, "run_times": {"relaxation_and_ground_state": ["The learned potential PET-OMat, first guess at the structure, which DFT may not use (9 atoms): 7 s on 4 vCPUs (AMD EPYC).", "r²SCAN single point, 10 runs: from 7 s (9 atoms, 200 k-points, light settings) to 83 s (9 atoms, 588 k-points, spin-polarised) on 4 vCPUs (AMD EPYC), summing to 6.4 min.", "r²SCAN single point, 3 runs (18 atoms, spin-polarised): from 17 s (144 k-points, light settings) to 94 s (288 k-points) on 16 vCPUs (AMD EPYC), summing to 2.2 min.", "r²SCAN relaxation, 2 runs (9 atoms, 225 k-points, spin-polarised, 5 steps): 20 to 21 s each on 16 vCPUs (AMD EPYC).", "r²SCAN single point with band energies (18 atoms, 288 k-points, bands at 126 k-points, spin-polarised): 2.0 min on 16 vCPUs (AMD EPYC).", "Together these used 1.7 vCPU-hours."]}}